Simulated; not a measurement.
{"formula": "Cr2B", "space_group": "I4/mcm", "property": "surface energy and work function", "of": {"face": "(1 0 1)", "termination": "Cr, with B at 0.27 Å beneath it as cut"}, "method": {"name": "r²SCAN on a slab", "program": "dft", "known_error": "In our r²SCAN tests, work functions were 0.2 eV too low on average and up to 0.7 (37 faces of 16 crystals), and five elements' mean surface energies within 21% of measurement; compounds' are untested."}, "notes": ["The slab has no spin, so any moment that Cr would take up at the face is left out.", "The surface stress is rough: in our test on one face of a metal, it went from 0.8 to 1.9 N/m with the mesh and the thickness.", "The cut breaks 53.1 Cr–Cr (2.40 to 2.72 Å), 23.6 Cr–B (2.18 Å) and 5.9 B–B (2.12 Å) bonds per nm², for the two new faces together.", "The slab is bare and stoichiometric. A learned potential (PET-OMat) chose its cut and starting positions, from which r²SCAN relaxed it. A reconstruction may have been missed, and no other thickness was tried.", "The remaining notes are on the crystal's structure and ground state.", "A real form can lie above another if it is made at high pressure or temperature. DFT can also misrank two forms, as r²SCAN puts rutile above anatase, and hcp Co above bcc.", "r²SCAN puts the magnetic metals Cr, Fe and Co too low in energy beside many of their compounds, so one that has been made can seem unstable, most of all where that element is among its competing phases."], "values": {"surface_energy_J_per_m2": 3.67, "work_function_eV": 4.25, "tensile_surface_stress_averaged_over_directions_N_per_m": 2.3, "outer_atoms_move_out_from_slab_middle_A": {"Cr": -0.17}}, "measured": ["Measured on Cr2B (Fddd): work function 2.46 eV (extrapolated to 0 K from linear high-temperature dependence).", "Measured on Cr2B (phase not stated): work function 2.58 eV (298 K)."], "structure": {"cell": {"a": 5.108, "c": 4.245}, "sites": [["Cr", "8h", 0.166, 0.666, 0], ["B", "4a", 0, 0, 0.25]], "relaxed_in": "r²SCAN", "starting_structure": "a measured one from the Crystallography Open Database", "slab": {"atoms": 30, "thickness_A": 16.3, "surface_cell": {"a": 4.19, "b": 4.19, "gamma": 104.9}}}, "ground_state": {"method": "r²SCAN", "program": "dft", "energy_above_hull_meV_per_atom": 66, "magnetic_order": "none"}, "notes_on_the_results": {"notes": ["The remaining notes are on the crystal's structure and ground state.", "Another structure of this formula, one from the Materials Project in space group Fddd, lies 7 meV per atom below the crystal."]}, "run_times": {"this_property": ["The learned potential PET-OMat, first guess at the structure, which DFT may not use (6 atoms): 9 s on 4 vCPUs (Intel Xeon).", "The learned potential PET-OMat, screening and relaxations of candidate slabs, 4 runs (at most 112 atoms): from 47 s (1 face) to 3.2 min (13 faces) on 16 vCPUs (AMD EPYC), summing to 5.9 min.", "r²SCAN relaxation in a fixed cell, 4 runs (cell with vacuum): from 24 s (24 atoms, 81 k-points, 6 steps) to 1.9 min (60 atoms, 36 k-points, 7 steps) on 16 vCPUs (AMD EPYC), summing to 4.0 min.", "r²SCAN single point, 5 runs: from 25 s (24 atoms, 169 k-points, cell with vacuum) to 74 s (60 atoms, 81 k-points, cell with vacuum) on 16 vCPUs (AMD EPYC), summing to 3.7 min.", "r²SCAN single point, 3 runs (6 atoms): from 30 s (3,042 k-points) to 34 s (3,718 k-points) on 4 vCPUs (AMD EPYC), summing to 97 s.", "Together these used 3.7 vCPU-hours.", "These runs were for 4 cuts of its faces together."]}}